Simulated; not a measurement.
{"formula": "Zr2TiAg", "space_group": "P4/mmm", "property": "surface energy and work function", "of": {"face": "(0 0 1)", "terminations": ["Zr, with Ti at 2.05 Å beneath it as cut", "Ag, with Zr at 2.12 Å beneath it as cut"]}, "method": {"name": "r²SCAN on a slab", "program": "dft", "known_error": "In our r²SCAN tests, work functions were 0.2 eV too low on average and up to 0.7 (37 faces of 16 crystals), and five elements' mean surface energies within 21% of measurement; compounds' are untested."}, "notes": ["The surface stress is rough: in our test on one face of a metal, it went from 0.8 to 1.9 N/m with the mesh and the thickness.", "The cut breaks 41.5 Zr–Ag (3.05 Å) bonds per nm², for the two new faces together.", "The slab's two sides differ, so its energy and stress are their means, and any pair of numbers is in the order of the terminations.", "The slab is bare and stoichiometric. A learned potential (PET-OMat) chose its cut and starting positions, from which r²SCAN relaxed it, with its middle held. A reconstruction may have been missed, and no other thickness was tried."], "structure": {"cell": {"a": 3.105, "c": 8.33}, "sites": [["Zr", "2g", 0, 0, 0.2456], ["Ti", "1c", 0.5, 0.5, 0], ["Ag", "1d", 0.5, 0.5, 0.5]], "relaxed_in": "r²SCAN", "starting_structure": "a calculated one from the Alexandria database", "slab": {"atoms": 8, "thickness_A": 16.7, "surface_cell": {"a": 3.11, "b": 3.11, "gamma": 90.0}}}, "values": {"mean_surface_energy_J_per_m2": 1.36, "work_function_eV": [3.79, 3.65], "mean_tensile_surface_stress_averaged_over_directions_N_per_m": 1.3, "outer_atoms_move_out_from_slab_middle_A": [{"Zr": -0.07}, {"Ag": -0.04}]}, "ground_state": {"method": "r²SCAN", "program": "dft", "energy_above_hull_meV_per_atom": 24, "magnetic_order": "none"}, "run_times": {"this_property": ["The learned potential PET-OMat, first guess at the structure, which DFT may not use (4 atoms): 10 s on 4 vCPUs (AMD EPYC).", "The learned potential PET-OMat, screening and relaxations of candidate slabs, 3 runs (at most 112 atoms): from 20 s (1 face) to 82 s (14 faces) on 16 vCPUs, summing to 2.2 min.", "r²SCAN relaxation in a fixed cell (8 atoms, 144 k-points, cell with vacuum, 4 steps): 34 s on 4 vCPUs (Intel Xeon).", "r²SCAN relaxation in a fixed cell, 4 runs (cell with vacuum): from 42 s (20 atoms, 60 k-points, 6 steps) to 1.8 min (40 atoms, 36 k-points, 5 steps) on 16 vCPUs, summing to 4.9 min.", "r²SCAN single point, 5 runs: from 19 s (4 atoms, 2,592 k-points) to 50 s (8 atoms, 1,512 k-points) on 4 vCPUs (Intel Xeon), summing to 2.8 min.", "r²SCAN single point, 5 runs: from 15 s (8 atoms, 1,656 k-points) to 2.6 min (40 atoms, 72 k-points, cell with vacuum) on 16 vCPUs, summing to 6.3 min.", "Together these used 3.8 vCPU-hours.", "These runs were for 5 cuts of its faces together."]}}